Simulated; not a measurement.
{"step": "NH3* → NH2* + H*", "covered_by": "F*, 8 in the cell, or 7.1 a nm²", "face": "Mo(110)", "about": "Part of a network of reactions for the thermal atomic layer deposition of Mo on itself. The slab was cut from the crystal at rev-vdW-DF2's lattice (a = 3.149 Å), and is 6.7 Å thick, with its lowest 50% of atoms held. In rev-vdW-DF2's tests of this slab with Cl, CO and an adatom, a finer k-mesh than the energies' moved an energy of adsorption by up to 0.03 eV (1.5%), a wider cell (where the site was the same) by 0.02 eV (0.8%), and more held layers by 0.02 eV (0.9%), where the percentages are of those energies' mean size. ", "method": "Plane-wave PAW DFT in our DFT code. rev-vdW-DF2 made the structures and vibrations, from starts that learned potentials proposed, and r²SCAN+rVV10, optB88-vdW and RPBE are single points on those structures. optB88-vdW is close kin to rev-vdW-DF2, so their agreement shows little. RPBE has no dispersion, so it binds large fragments too weakly, to the slab and to each other. A star marks what is adsorbed. Energies are electronic, with no zero-point energy unless they say so. PET-MAD ran with D3 dispersion. The slab is Mo64, with its lowest 32 atoms held, in a cell of 1.12 nm² by 22.5 Å, with a dipole correction. Its k-mesh is 2×2 shifted for structures and 3×3 for energies, which are extrapolated from a Gaussian smearing of 0.2 eV. Each energy had a search for lower electronic states. rev-vdW-DF2's also tested for a magnet, and the other methods have spin only where it found one. In a bond or a structure the slab's atoms are marked (s) and the layer's (l), and z is from the slab's highest atom under the layer alone. Atoms count as bonded within 1.22 times the sum of their covalent radii plus 0.1 Å, and hollows of different stacking aren't told apart. Wavenumbers are with the slab held still, so by the reduced mass the stretch of a bond to one of its atoms is too low, by up to about half where that atom is much the lighter. The layer is held still too, so the stretch of a heavy atom's bond to one of its light atoms can be several times too low. The layer's copies are spectators, and whatever the equation names is added to them. Every structure has that same count, which stay whole on the slab but are arranged anew, and its energy is taken against the layer alone, as its own search arranged it, which needn't be the lowest way. What is added can squeeze the spectators into the rest of a small cell, which can cost more than on a wide face at this coverage. Only a metal atom that is added, bare or in a complex, may bond to spectators, and not if one of its ligands is their like. Any other bond to one counts as another species, and so as another step. Whether such a layer would form, or last at a process's temperature, isn't tested here. Each reactant and product is at its lowest found, in a cell of its own with the whole layer.", "the_layer_alone_in_rev-vdW-DF2": {"copies_by_their_bonds": {"F to 2 Mo": 8}}, "search": "The learned potential PET-MAD began 18 scans and 40 guesses with the bonds half made, tried tops in 64 further arrangements of the spectators, and refined the lowest. DFT tried 3 of its lowest paths, and a lower one may exist. Moves between sites, of the spectators too, are taken to be faster than the step.", "known_errors": ["Against 15 barriers of small molecules on Ru, Rh, Ir and NiAl, derived from measurements (three are those of functionals that match molecular beams, one of them RPBE), the mean absolute error was 0.41 eV (46% of the mean size) in rev-vdW-DF2, 0.50 (55%) in r²SCAN+rVV10, 0.35 (39%) in optB88-vdW and 0.16 (18%) in RPBE. On average rev-vdW-DF2 put the 7 from the gas 0.56 eV (77%) too low, the 5 splittings on the surface 0.29 eV (31%) too low and the 3 recombinations 0.28 eV (22%) too high. In rev-vdW-DF2, 29 differences between them of over 0.2 eV (0.87 on average) were 58% off, and 86% had the right sign. So rev-vdW-DF2 missed our pass mark (0.2 eV and 25%, with differences under 50% off and 85% right in sign). RPBE met it. Trends between faces are barely tested. No measured case had a halogen, a precursor or a large ligand, or was on Mo or a silicide.", "That check is of clean faces. Among spectators only two values were checked, water's binding among O on Ru and CO's barrier to burning among O on Rh (with 0.44 of a layer, against the measured 0.5), and the mean absolute error was 0.18 eV (20% of the mean size) in rev-vdW-DF2, 0.33 (37%) in r²SCAN+rVV10, 0.18 (21%) in optB88-vdW and 0.27 (30%) in RPBE. These are too few for a pass.", "A lower arrangement may exist. A fragment that is no step's reactant has seldom had such a start.", "Of 161 random states and tops on covered faces, a search twice as long from another seed found one lower by over 0.1 eV for 29 (18%), by 1.12 eV at most, and only a higher one for 25. It found one for 1 of the 2 that had none.", "In 14 random cases with no spin in the narrower cells, VASP's r²SCAN+rVV10 gave the saddles' heights over their two ends within 0.008 eV of this program's on average (1.0% of their mean size), and 0.04 eV at worst."], "outcome": "The top is a saddle that was converged on DFT's forces, with a negative curvature along its mode. DFT relaxations from its two sides gave the structures before and after it. Those could stop at 0.05 eV/Å, so either may be a shelf and no true minimum.", "top_above_the_reactants_eV": {"covered": {"rev-vdW-DF2": 0.99, "r²SCAN+rVV10": 0.95, "optB88-vdW": 1.08, "RPBE": 1.19, "range": "0.24 eV, 23% of their mean size (0.13 eV without RPBE)"}, "clean": {"rev-vdW-DF2": 0.76, "r²SCAN+rVV10": 0.78, "optB88-vdW": 0.82, "RPBE": 0.92}}, "top_above_the_free_molecule_eV": {"covered": {"rev-vdW-DF2": -0.1, "r²SCAN+rVV10": -0.27, "optB88-vdW": -0.03, "RPBE": 0.67, "range": "0.94 eV, 351% of their mean size (0.24 eV without RPBE)", "signs": "differ, but only by RPBE's"}, "clean": {"rev-vdW-DF2": -0.35, "r²SCAN+rVV10": -0.44, "optB88-vdW": -0.3, "RPBE": 0.26}}, "top_above_the_products_eV": {"covered": {"rev-vdW-DF2": 1.35, "r²SCAN+rVV10": 1.45, "optB88-vdW": 1.37, "RPBE": 1.33, "range": "0.12 eV, 9% of their mean size (0.10 eV without RPBE)"}, "clean": {"rev-vdW-DF2": 1.59, "r²SCAN+rVV10": 1.68, "optB88-vdW": 1.64, "RPBE": 1.57}}, "reaction_energy_eV": {"covered": {"rev-vdW-DF2": -0.36, "r²SCAN+rVV10": -0.5, "optB88-vdW": -0.29, "RPBE": -0.14, "range": "0.36 eV, 112% of their mean size (0.21 eV without RPBE)", "signs": "agree"}, "clean": {"rev-vdW-DF2": -0.83, "r²SCAN+rVV10": -0.9, "optB88-vdW": -0.82, "RPBE": -0.65}}, "rise_of_the_top_from_the_clean_face_eV": {"rev-vdW-DF2": 0.25, "r²SCAN+rVV10": 0.17, "optB88-vdW": 0.27, "RPBE": 0.41, "range": "0.24 eV, 87% of their mean size (0.10 eV without RPBE)", "signs": "agree"}, "rates": {"about": "By transition-state theory, at kT/h over the highest in free energy of the top and the two sides, with no tunnelling, diffusion or count of equivalent paths. Where two fragments meet, a constant is per site, and is to be multiplied by both coverages. The adsorbate's atoms vibrate harmonically on a rigid slab, with imaginary modes and those under 50 cm⁻¹ raised to that, which understates the entropy of what is loosely bound. They leave out the layer's own vibrations and the entropy of its arrangements.", "°C": [200, 300, 400], "forward": {"rev-vdW-DF2_zero_point_change_to_the_top_eV": -0.2, "rev-vdW-DF2_prefactor_over_the_top_at_300_°C_per_s": "4.5e+12", "log10_rate_constant_per_s": {"rev-vdW-DF2": [4.3, 5.8, 6.9], "r²SCAN+rVV10": [4.7, 6.1, 7.1], "optB88-vdW": [3.2, 4.9, 6.1], "RPBE": [2.1, 4.0, 5.3], "range": [2.6, 2.1, 1.8], "range_without_RPBE": [1.5, 1.2, 1.0]}}, "backward": {"rev-vdW-DF2_zero_point_change_to_the_top_eV": -0.07, "rev-vdW-DF2_prefactor_over_the_top_at_300_°C_per_s": "2.2e+13", "log10_rate_constant_per_s": {"rev-vdW-DF2": [-0.4, 2.1, 3.8], "r²SCAN+rVV10": [-1.5, 1.2, 3.1], "optB88-vdW": [-0.7, 1.8, 3.6], "RPBE": [-0.2, 2.2, 3.9], "range": [1.3, 1.0, 0.8], "range_without_RPBE": [1.1, 0.9, 0.7]}}, "from_the_gas": {"about": "Of an ideal gas that is trapped at every collision, and then either leaves or takes this step, on 15 sites a nm². It assumes a free way to where the path begins, which may be a ready hole in the layer, so the real chance may be orders of magnitude lower.", "collisions_per_site_and_s_at_10_Pa": [20000.0, 18000.0, 16000.0], "log10_chance_per_collision_if_the_way_in_is_free": {"rev-vdW-DF2": [-1.6, -1.8, -2.0], "r²SCAN+rVV10": [-0.2, -0.5, -0.8], "optB88-vdW": [-2.3, -2.4, -2.5], "RPBE": [-9.8, -8.6, -7.7], "range": [9.6, 8.1, 6.9], "range_without_RPBE": [2.1, 1.9, 1.7]}}}, "in_rev-vdW-DF2": {"apart": {"NH3*": "N to 1 Mo", "H*": "H to 3 Mo", "NH2*": "N to 2 Mo"}, "along_the_path": {"before": {"eV_against_the_top_on_the_structures_mesh": -0.53, "parting_N1–H4_Å": 1.03, "bonded": "N to 1 Mo"}, "top": {"eV_against_the_top_on_the_structures_mesh": 0.0, "parting_N1–H4_Å": 1.36, "bonded": "N to 2 Mo; H to 1 Mo"}, "after": {"eV_against_the_top_on_the_structures_mesh": -1.24, "parting_N1–H4_Å": 2.7, "bonded": "N to 2 Mo; H to 2 Mo"}}, "at_the_top": {"bonds_to_the_slab_Å": {"N1–Mo(s)": [2.25, 2.31], "H4–Mo(s)": [1.9]}, "own_bonds_Å": {"N1–H2": 1.03, "N1–H3": 1.03, "N1–H4": 1.36}, "bader_charge_e": -0.24, "bader_charges_e": {"N1": -1.11, "H2": 0.41, "H3": 0.39, "H4": 0.07}, "work_function_eV": {"the_layer_alone": 5.54, "with_it": 4.95}, "wavenumbers_cm-1": "1294i 173 275 384 455 624 843 1017 1458 1577 3291 3367", "to_the_nearest_spectators_Å": ["H2–F(l) 2.24", "H3–F(l) 2.59", "N1–F(l) 2.90"], "structure_Å": "N1 0.00 0.00 1.81; H2 0.48 0.71 2.38; H3 -0.21 -0.80 2.42; H4 -1.02 0.86 1.57; Mo(s) -1.35 -0.06 -0.05; Mo(s) 1.33 -0.31 0.02; F(l) 1.82 2.33 1.61; F(l) -1.75 -2.72 1.61; F(l) 2.62 -1.19 1.51"}}, "doubts": ["The barrier to getting through the layer from the gas has no estimate here, and may be what limits this step."], "run_times": ["a search for a fragment's layers with the learned potential PET-MAD (90 atoms): 5,253 s on 16 vCPUs (AMD EPYC).", "anneals by molecular dynamics, and relaxations with a learned potential, and not DFT (72 atoms): 98 s on one shared H100.", "relaxations with a learned potential, and not DFT (72 atoms): 1 s on one shared H100.", "rev-vdW-DF2 relaxation of a slab in our DFT code, 5 runs (72 atoms): 40 to 244 s each on 16 vCPUs (AMD EPYC, Intel Xeon).", "rev-vdW-DF2 single point on a slab in our DFT code, with a search for lower electronic states, 3 runs (72 to 76 atoms): 21 to 339 s each on 16 vCPUs (AMD EPYC, Intel Xeon).", "a search for a fragment's poses with the learned potential PET-MAD (68 atoms): 48 s on 16 vCPUs (AMD EPYC).", "a search for a step's saddles with the learned potential PET-MAD, 2 runs (68 to 76 atoms): 505 to 507 s each on 16 vCPUs (AMD EPYC, Intel Xeon).", "a search for a fragment's poses among spectators with the learned potential PET-MAD (76 atoms): 213 s on 16 vCPUs (AMD EPYC).", "rev-vdW-DF2 search for a saddle and its ends in our DFT code, with the learned potential PET-MAD choosing the steps (76 atoms): 1,444 s on 16 vCPUs (AMD EPYC).", "r²SCAN+rVV10 single point on a slab in our DFT code, with a search for lower electronic states, 2 runs (72 to 76 atoms): 111 to 158 s each on 16 vCPUs (AMD EPYC).", "optB88-vdW single point on a slab in our DFT code, with a search for lower electronic states, 2 runs (72 to 76 atoms): 48 to 111 s each on 16 vCPUs (AMD EPYC, Intel Xeon).", "RPBE single point on a slab in our DFT code, with a search for lower electronic states, 2 runs (72 to 76 atoms): 32 to 46 s each on 16 vCPUs (AMD EPYC).", "rev-vdW-DF2 force constants of an adsorbate by finite differences in our DFT code (76 atoms): 600 s on 16 vCPUs (AMD EPYC)."]}